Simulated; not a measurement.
{"formula": "YMg2Au", "space_group": "Cmcm", "property": "relaxed structure and formation energy", "method": {"name": "r²SCAN", "program": "our DFT code", "known_error": "On alloys and other crystals with few anions or none in our tests, it missed measured formation enthalpies by 0.05 eV per atom and volumes by 1.5% on average. Its competing phases and elements may have used one too. Put on one zero, their energies agreed within 0.13 meV per atom in nine of ten, but about one magnetic run in fifty ended in another state."}, "notes": ["A learned potential took the relaxation's first steps, and DFT finished it. No distortion of lower symmetry was looked for, except any that an order of spins or orbitals brings, so the crystal may be unstable against one.", "The values with spin–orbit coupling rest on a further run, with no atom moved. All the others leave it out. In our tests on six compounds, our DFT code and VASP differed by 0.01 eV per atom on average in the coupling's effect on the formation energy.", "The hull is built from a list of measured and predicted phases of these elements, in the same method. Most of those were relaxed by a learned potential and then loosely by DFT, which in a few left the potential's cell as it was.", "In our tests the cohesive energies of 22 transition metals missed by 0.4 eV per atom on average, and a compound carries its elements' errors in proportion.", "The states at the Fermi level are averaged over about 0.1 eV.", "The formation energy is relative to hcp Y (ferromagnetic in r²SCAN, unlike the real metal; the moments lower that metal by about 40 meV per Y atom), hcp Mg and fcc Au.", "Our list of phases has no other structure of this formula, so none was compared."], "structure": {"cell": {"a": 4.348, "b": 10.352, "c": 8.09}, "sites": [["Y", "4c", 0, 0.058, 0.25], ["Mg", "8f", 0, 0.3523, 0.0549], ["Au", "4c", 0, 0.7671, 0.25]], "relaxed_in": "r²SCAN", "before_relaxation": {"source": "a calculated one from the Alexandria database", "space_group": "Cmcm", "cell": {"a": 4.436, "b": 10.266, "c": 8.098}, "sites": [["Y", "4c", 0, 0.0592, 0.25], ["Mg", "8f", 0, 0.3545, 0.0555], ["Au", "4c", 0, 0.7679, 0.25]]}}, "values": {"formation_energy_eV_per_atom": -0.547, "energy_above_hull_meV_per_atom": 13, "cohesive_energy_eV_per_atom": 3.29, "band_gap_eV": 0.0, "states_at_fermi_level_per_eV_per_atom": 0.58, "unenhanced_sommerfeld_coefficient_mJ_per_K2_per_mol_of_atoms": 1.36, "density_g_per_cm3": 6.1, "volume_Å3_per_atom": 22.76, "magnetic_order": "none", "formation_energy_with_spin_orbit_eV_per_atom": -0.569, "band_gap_with_spin_orbit_eV": 0.0, "states_at_fermi_level_with_spin_orbit_per_eV_per_atom": 0.58, "dimensions_of_bonding": 3, "is_polar": false, "nearest_neighbours_Å": {"Mg–Au": 2.76, "Y–Au": 3.01}, "neighbours": {"Y": "3 Au (1 at 3.01 and 2 at 3.07 Å) and 10 Mg (4 at 3.42 and 6 at 3.43 Å)", "Mg": "3 Au (1 at 2.76 and 2 at 2.83 Å), 4 Mg (3 at 3.16 and 1 at 3.18 Å) and 5 Y (2 at 3.42 and 3 at 3.43 Å) [distorted cuboctahedron]", "Au": "6 Mg (2 at 2.76 and 4 at 2.83 Å) and 3 Y (1 at 3.01 and 2 at 3.07 Å)"}, "lowest_mixture_of_other_formulas": [{"formula": "Y5Mg16Au5", "space_group": "Cmcm", "share_of_atoms": 0.591, "formation_energy_eV_per_atom": -0.437, "structure_is_by_analogy": true}, {"formula": "YMgAu", "space_group": "P-62m", "share_of_atoms": 0.409, "formation_energy_eV_per_atom": -0.738, "structure_is_from": "the Materials Project"}], "energy_above_that_mixture_meV_per_atom": 13}, "notes_on_the_results": {"notes": ["The relaxed crystal is itself among the listed phases, one from Alexandria.", "No lower state came from starting with parallel or opposed spins."]}, "run_times": {"relaxation_and_ground_state": ["The learned potential PET-MAD, first guess at the structure, which DFT may not use (8 atoms): 14 s on 4 vCPUs (AMD EPYC).", "Our DFT code, r²SCAN single point, 8 runs (8 atoms): from 9 s (240 k-points, light settings) to 27 s (240 k-points, spin-polarised, light settings) on 4 vCPUs (AMD EPYC), summing to 2.3 min.", "Our DFT code, r²SCAN single point, 4 runs (16 atoms, spin-polarised, light settings): from 14 s (120 k-points) to 19 s (128 k-points) on 16 vCPUs (AMD EPYC), summing to 64 s.", "Our DFT code, r²SCAN relaxation (8 atoms, 240 k-points, 6 steps): 11 s on 16 vCPUs (AMD EPYC).", "Our DFT code, r²SCAN single point with band energies (8 atoms, 240 k-points, bands at 222 k-points): 13 s on 16 vCPUs (AMD EPYC).", "Our DFT code, r²SCAN single point with density of states (8 atoms, 108 k-points, 864-point k-mesh for the density of states): 19 s on 4 vCPUs (AMD EPYC).", "Our DFT code, r²SCAN+SOC single point with density of states (8 atoms, 108 k-points, 864-point k-mesh for the density of states): 28 s on 16 vCPUs (AMD EPYC).", "Together these used 42 vCPU-minutes."]}}